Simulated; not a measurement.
{"formula": "VPd3Au2", "space_group": "Cmmm", "property": "electric field gradients and quadrupole couplings", "method": {"name": "r²SCAN", "program": "our DFT code", "known_error": "These runs use our DFT code's usual PAW data, as the ground state did."}, "notes": ["The gradients are for atoms at rest. Vzz is the tensor's principal value of largest size. A coupling is the size of eQVzz/h, for the isotope's tabulated quadrupole moment Q (Stone, IAEA, INDC(NDS)-0833, 2021). A site's number counts its element's sites in the structure's order.", "Spin–orbit coupling is left out, which can move the gradients at and beside Au. In our tests it moved some heavy elements' by next to nothing, and Bi's in Bi₂Se₃ by over half.", "The gradients are those of the magnetic state, whose order, uneven filling of the orbitals or slight distortion can give a site a gradient or an asymmetry that the structure's symmetry forbids. Where it makes a site's atoms differ, the largest is given. An NQR line leaves out the hyperfine field of that order, which would split it.", "The remaining notes are on the crystal's structure and ground state.", "A non-collinear magnetic order, of which none was calculated, may be lower.", "r²SCAN can give a metal moments that are too large, or that the real one lacks, and can choose the wrong order."], "caution": "Some of these results are doubtful; see the notes after them.", "structure": {"cell": {"a": 3.994, "b": 12.037, "c": 7.788}, "sites": [["V", "4i", 0, 0.1661, 0], ["Pd", "4k", 0, 0, 0.2424], ["Pd", "8n", 0, 0.3301, 0.2309], ["Au", "2b", 0.5, 0, 0], ["Au", "2c", 0.5, 0, 0.5], ["Au", "4j", 0, 0.1682, 0.5]], "relaxed_in": "r²SCAN", "starting_structure": "a calculated one from the Alexandria database"}, "values": {"sites": {"V": {"Vzz_1e21_V_per_m2": 2.84, "asymmetry": 0.03, "isotope": "51V", "quadrupole_coupling_size_MHz": 3.57, "highest_NQR_line_MHz": 0.764}, "Pd1": {"Vzz_1e21_V_per_m2": -3.41, "asymmetry": 0.28, "isotope": "105Pd", "quadrupole_coupling_size_MHz": 54.4, "highest_NQR_line_MHz": 16.1}, "Pd2": {"Vzz_1e21_V_per_m2": -4.53, "asymmetry": 0.98, "isotope": "105Pd", "quadrupole_coupling_size_MHz": 72.3, "highest_NQR_line_MHz": 19.2}, "Au1": {"Vzz_1e21_V_per_m2": -10.3, "asymmetry": 0.39, "Vzz_axis": "along c", "isotope": "197Au", "quadrupole_coupling_size_MHz": 136, "highest_NQR_line_MHz": 69.5}, "Au2": {"Vzz_1e21_V_per_m2": -5.06, "asymmetry": 0.65, "Vzz_axis": "along a", "isotope": "197Au", "quadrupole_coupling_size_MHz": 67.0, "highest_NQR_line_MHz": 35.8}, "Au3": {"Vzz_1e21_V_per_m2": -3.57, "asymmetry": 0.28, "Vzz_axis": "at 40° to its shortest bond (to Au)", "isotope": "197Au", "quadrupole_coupling_size_MHz": 47.2, "highest_NQR_line_MHz": 23.9}}}, "ground_state": {"method": "r²SCAN", "program": "our DFT code", "energy_above_hull_meV_per_atom": 0, "magnetic_order": "antiferromagnetic"}, "notes_on_the_results": {"notes": ["By Löwdin's projections in our DFT code, Au1's d orbitals hold 9.63 electrons, and dxy + dx²−y² − (dxz + dyz)/2 − dz² is −0.03, with z along the axis of Vzz; Au2's d orbitals hold 9.74 electrons, and dxy + dx²−y² − (dxz + dyz)/2 − dz² is +0.02, with z along the axis of Vzz; Au3's d orbitals hold 9.75 electrons, and dxy + dx²−y² − (dxz + dyz)/2 − dz² is 0.00, with z along the axis of Vzz. These counts move charge from anions to cations, so they compare only between sites with like neighbours, and to about 0.03 electron. A positive imbalance makes Vzz more positive, but uneven p orbitals, which aren't counted, often outweigh it.", "The gradient at Pd1 and Pd2 is what is left of large parts that cancel. In our repeats of gradients over 0.3 × 10²¹ V/m² that passed our other checks, our DFT code's and VASP's sizes differed by over a quarter at 3 of 36 sites of Pd.", "The gradient at Au1, Au2 and Au3 is less sure than the known error says. Those of linear gold(I) were 11 to 38% too small, and those of square-planar gold(III) up to 1.9 mm/s off, most of all where the measured one is near zero.", "At V, Pd1 and Pd2, a coarser mesh of k-points may change the gradient by up to a quarter, or by 0.04 × 10²¹ V/m² where it is small.", "Where the asymmetry is near 1, Vzz's sign and axis say little."]}, "run_times": {"this_property": ["Our DFT code, r²SCAN single point with electric field gradients, 3 runs (24 atoms, 576 k-points, spin-polarised): 5.7 to 9.3 min each on 16 vCPUs (Intel Xeon), summing to 23 min.", "Our DFT code, r²SCAN search for the lowest filling of the orbitals with electric field gradients (24 atoms, 576 k-points, spin-polarised): 18 min on 16 vCPUs (Intel Xeon).", "Our DFT code, r²SCAN single point with electric field gradients on a coarser k-mesh as a check (24 atoms, 240 k-points, spin-polarised): 3.5 min on 16 vCPUs (Intel Xeon).", "Our DFT code, r²SCAN single point (24 atoms, 270 k-points, spin-polarised): 2.4 min on 16 vCPUs (AMD EPYC).", "Together these used 13 vCPU-hours."]}}